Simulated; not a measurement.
{"film": "amorphous InGaZnO₄", "defect": "an oxygen vacancy", "method": "Plane-wave PAW DFT in VASP 6.6.1, with the potentials In_d, Ga_d_GW, Zn, O and H, at 450 eV, in a periodic amorphous cell of about 72 metal atoms, made self-consistent at the one k-point (¼, ¼, ¼). Each run begins with a rough one in PBEsol, which in a charged cell gives a BRMIX warning, as it starts from neutral atoms. Every run is a single point at a structure that r²SCAN relaxed in our DFT code, in a cell that a learned potential had quenched. A defect's structure is a minimum from a search about one site. It needn't be the lowest there, nor its charge the stable one. The cell has one defect for about 100 O, and a uniform background cancels any charge. Its O are matched to the perfect film's by the least movement, which also names any vacant site, and a distance from the defect is from the nearest of that site and its H. r²SCAN and LAK are meta-GGAs, and HSE06 is a screened hybrid. A shift is a core electron's binding energy, as XPS sees it, less its element's mean in the perfect cell. An initial-state shift has no hole, and is that of the depth of r²SCAN's 1s level, for the metals too. A shift with the hole comes from the cost in total energy of taking an electron from one atom's O 1s, In 3d, Ga 2p or Zn 2p shell and out of the cell, while the valence electrons relax, without spin, and the atoms and the other core electrons are held. That cost less the 1s level's depth is set against its mean over eight O, or two atoms of that metal, drawn at random from the perfect cell, and the difference is added to the initial-state shift. A defect's cell is aligned with the perfect one on the levels of the half of the atoms that lie furthest from the defect. The atoms described are any hydroxyl's O, the nearest metal to any H on metal and, where electrons are trapped, the nearby metal or pair of metals whose spheres gain most s electrons in r²SCAN. Beside an H, those must also match the metals that hold the electrons in our DFT code. If that leaves no O or no metal, the most changed one is added, which is that within 4 Å whose 1s level the defect moves most, up or down. In, Ga and Zn count as bonded to O within 2.65, 2.35 and 2.5 Å, and to H within 2.45, 2.2 and 2.25, and H to O within 1.3.", "film's_making": "The film is modelled by 8 cubic, periodic and stoichiometric cells of 168 atoms, with no surface and no hydrogen of their own. A learned potential cooled each from a melt, at 10 K/ps from 1,900 to 700 K, at no pressure. r²SCAN relaxed the cells to zero pressure, though a cube keeps a shear stress of about 1 GPa, and aged them: it put a vacancy (neutral, and +2) or a proton at each O, or a hydride beside each metal atom, relaxed, undid that and relaxed again, and kept any form that was over 0.04 eV lower with no O–O or metal–metal bond. A wider search can still find lower ones. A sputtered or ALD film isn't made so, and its structure may differ.", "known_errors": "An initial-state shift can have the wrong sign beside a defect: in our first 450 or so defects, r²SCAN's hole added 0.4 to 1.0 eV at a hydroxyl, and took 0.3 to 1.0 eV from a metal with trapped electrons, 0.2 ± 0.1 from a hydride's metal and 0.1 ± 0.2 from an O beside a vacancy. Beside a charged defect that was alone, with no free carriers, the shifts would be roughly 0.2 eV higher for each positive charge and lower for each negative one, which can be 100% of them, and that isn't added. The few drawn atoms leave the zero of the shifts with a hole unsure by about 0.04 eV, or 8% of a shift of 0.5 eV. In five defects' cells, a cutoff of 600 eV or four k-points moved r²SCAN's shifts by at most 0.01 eV, or 2% of their mean size. Between gases, such shifts were within about 5% of those of PySCF with all electrons, though each metal had only two or three gases. No larger cell was tried, and no second code has repeated a film.", "lab_check": "Against hydroxyls' measured O 1s shifts in eight crystalline hydroxides and oxyhydroxides, r²SCAN's were 14% (0.16 eV) off on average, mostly too small, which passes our bar of 25%. LAK's and HSE06's were 12% off. In amorphous InGaZnO₄, ZnGa₂O₄ and ZnAl₂O₄, seven separations of O 1s from a metal's line, less the same in that metal's own oxide, were 92% (0.23 eV) off in r²SCAN, which misses that bar, though the sources themselves scatter by 0.1 to 0.3 eV. The shifts of metal–metal bonds in GaSe and InSe had the right sign and were 33% too small, but are too few for a test. No shift at a vacancy or a hydride was checked.", "series": "XPS shifts: oxygen vacancies in amorphous InGaZnO₄", "cell": {"name": "cell 7, site 145", "atoms_with_no_defect": "In24 Ga24 Zn24 O96", "side_Å": 12.85, "film's_density_g/cm³": 5.84}, "charge": "0", "metals_about_the_vacant_site_in_the_perfect_film": "In2Ga2", "atoms_within_4_Å_of_the_defect_or_described_below,_by_their_numbers_in_this_cell,_xyz_in_Å": "the vacant site: 0.00 0.00 0.00; In 10: 0.12 -1.34 0.83; Ga 45: -0.34 -0.88 -1.71; Ga 35: 1.57 1.10 1.38; In 21: -2.58 0.22 0.11; O 113: -1.78 -0.74 1.79; O 108: -0.02 0.72 -2.66; O 98: -0.03 1.92 2.03; O 102: -0.85 -2.53 -0.87; O 86: 1.04 -0.35 2.70; O 138: 2.88 -0.09 0.45; Zn 58: 1.10 2.01 -1.82; O 153: -2.23 -0.40 -1.86; O 156: 1.88 2.27 -0.12; O 101: -2.10 2.27 -0.06; O 75: 1.31 -1.57 -2.49; Zn 67: 2.72 -1.48 -1.11; Zn 55: -0.75 0.58 3.33; O 145: 1.19 -2.87 1.71; Zn 52: -0.89 3.41 1.01", "about_this_form": ["In r²SCAN this form's highest filled level lies 0.3 to 0.7 eV under the conduction edge. ", "The perfect film here is a lower form of the cell, to which the search for this defect led, though the drawn atoms are the first form's."], "atoms": [{"line": "O 1s of atom 102", "is": "the most changed O within 4 Å", "neighbours_(and_how_many_O_each_metal_has)": "Ga at 1.83 Å (4 O), Ga at 1.92 Å (4 O), In at 2.28 Å (4 O)", "from_the_defect_Å": 2.8, "in_the_perfect_film": "Ga at 1.84 Å (4 O), Ga at 1.95 Å (5 O), In at 2.12 Å (6 O)", "moved_from_there_Å": 0.11, "initial-state_shift_in_r²SCAN_eV": -0.42, "of_which_the_change_from_the_perfect_film_eV": -0.36, "shift_with_the_hole_eV": {"r²SCAN": -0.72, "LAK": -0.74, "HSE06": -0.77}}, {"line": "In 3d of atom 10", "is": "a metal with a share of the trapped electrons", "neighbours": "O at 2.06, 2.22, 2.28 and 2.31 Å; nearest metal Ga at 2.62 Å", "from_the_defect_Å": 1.58, "in_the_perfect_film": "O at 2.05, 2.12, 2.13, 2.16, 2.29 and 2.40 Å; nearest metal Ga at 3.00 Å", "moved_from_there_Å": 0.65, "s_electrons_gained_in_r²SCAN": 0.17, "initial-state_shift_in_r²SCAN_eV": 0.32, "of_which_the_change_from_the_perfect_film_eV": 0.28, "shift_with_the_hole_eV": {"r²SCAN": -0.27, "LAK": -0.26, "HSE06": -0.36}}, {"line": "Ga 2p of atom 45", "is": "a metal with a share of the trapped electrons", "neighbours": "O at 1.89, 1.92, 1.95 and 1.96 Å; nearest metal In at 2.62 Å", "from_the_defect_Å": 1.95, "in_the_perfect_film": "O at 1.89, 1.90, 1.92, 1.95 and 1.96 Å; nearest metal Zn at 2.97 Å", "moved_from_there_Å": 0.1, "s_electrons_gained_in_r²SCAN": 0.05, "initial-state_shift_in_r²SCAN_eV": 0.28, "of_which_the_change_from_the_perfect_film_eV": 0.39, "shift_with_the_hole_eV": {"r²SCAN": -0.19, "LAK": -0.23, "HSE06": -0.22}}], "other_atoms_within_4_Å": {"columns": "the atom (and its neighbours), its distance from the defect in Å, its initial-state shift in r²SCAN, and the change in that from the perfect film, in eV", "rows": ["Ga 35 (5 O, was 6 O) 2.36 0.28 0.34", "In 21 (4 O, was 5 O) 2.59 0.13 0.29", "O 113 (In2GaZn) 2.63 0.53 0.27", "O 108 (InGaZn2) 2.76 0.04 0.22", "O 98 (InGaZn2) 2.79 -0.47 0.26", "O 86 (InGa2Zn) 2.92 0.08 0.16", "O 138 (InGaZn2) 2.92 0.55 0.19", "Zn 58 (4 O) 2.93 0.09 0.13", "O 153 (In2Ga) 2.93 0.10 0.23", "O 156 (In2GaZn) 2.95 0.02 0.21", "O 101 (InGaZn) 3.09 -0.06 0.10", "O 75 (InGaZn2) 3.22 0.27 0.07", "Zn 67 (4 O) 3.29 0.64 0.21", "Zn 55 (6 O) 3.46 -0.36 0.11", "O 145 (In2GaZn) 3.54 0.05 0.04", "Zn 52 (5 O) 3.67 -0.34 0.08"]}, "initial-state_shifts_in_r²SCAN_of_the_cell's_95_O": {"mean_change_from_the_perfect_film_of_the_11_within_4_Å_eV": 0.13, "greatest_eV": {"here": 0.86, "at_the_same_sites_in_the_perfect_film": 0.95}, "number_over_+0.8_eV": {"here": 2, "at_the_same_sites_in_the_perfect_film": 2}}, "mean_seconds_for_one_hole_on_16_vCPUs,_with_the_last_two_starting_from_r²SCAN's_orbitals": {"the start in PBEsol": 230, "r²SCAN": 435, "LAK": 435, "HSE06": 2172}, "run_times": ["r²SCAN ground state, with core levels and field gradients, in VASP, 2 runs (167 to 168 atoms): 569 to 652 s each on 16 vCPUs (AMD EPYC, Intel Xeon).", "single points with a core hole in r²SCAN, then LAK, then HSE06, in VASP, 3 runs (167 atoms): 2,514 to 4,378 s each on 16 vCPUs (AMD EPYC, Intel Xeon).", "LAK ground state, with core levels and field gradients, in VASP (167 atoms): 970 s on 16 vCPUs (Intel Xeon).", "HSE06 ground state, with core levels and field gradients, in VASP (167 atoms): 2,848 s on 16 vCPUs (Intel Xeon)."]}